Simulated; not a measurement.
{"formula": "NaCuF3", "space_group": "P2_1/c", "property": "a calculation that gave no result", "of": {"calculation": "magnetocrystalline anisotropy", "settings": {"functional": "r2SCAN", "self-consistent": false}}, "method": {"name": "magnetocrystalline anisotropy, for the crystal as relaxed in r²SCAN+U (U = 3 eV on Cu)", "program": "dft"}, "notes": ["The remaining notes are on the crystal's structure and ground state.", "In our tests on five chlorides and bromides, the gap in r²SCAN with a U was up to 1.5 eV too narrow. We have tested no fluoride, whose gap may be several eV too narrow.", "r²SCAN+U can choose the wrong magnetic order, or give one to a crystal that really has none."], "structure": {"cell": {"a": 5.32, "b": 5.524, "c": 9.332, "beta": 122.14}, "sites": [["Na", "4e", 0.2173, 0.0631, 0.7396], ["Cu", "2a", 0, 0, 0], ["Cu", "2d", 0.5, 0, 0.5], ["F", "4e", 0.1338, 0.2088, 0.4481], ["F", "4e", 0.2222, 0.6907, 0.4327], ["F", "4e", 0.387, 0.0427, 0.2742]], "relaxed_in": "r²SCAN+U (U = 3 eV on Cu)", "starting_structure": "a calculated one from the Materials Project"}, "ground_state": {"method": "r²SCAN+U", "program": "dft", "energy_above_hull_meV_per_atom": 0, "magnetic_order": "antiferromagnetic"}, "notes_on_the_results": {"notes": ["The anisotropy is not settled, since second variation couldn't be solved, and self-consistent runs alone aren't made for an order of so low a symmetry. The finest k-mesh has 75 points, with a smearing of 0.05 eV."]}, "run_times": {"this_calculation": ["r²SCAN single point with force-theorem magnetic anisotropy, stopped by an error (20 atoms, 40 k-points, spin-polarised): 46 s on 16 vCPUs (AMD EPYC).", "r²SCAN single point, 2 runs (20 atoms, spin-polarised): 19 s (40 k-points) and 34 s (75 k-points) on 16 vCPUs (AMD EPYC).", "pymatgen, Ewald sums of magnetic dipoles: 1 s on 4 vCPUs (Intel Xeon).", "Together these used 26 vCPU-minutes."]}}